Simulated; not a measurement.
{"material": "amorphous Ta₆₇Hf₂₇Zr₆ oxide", "family": "optical oxide films and glasses", "design": {"base": "Ta", "second": "Zr", "second_percent": 6, "third": "Hf", "third_percent": 27, "fourth": null, "fourth_percent": 0}, "nominal_atomic_percent": {"Hf": 8.1, "O": 70.01, "Ta": 20.09, "Zr": 1.8}, "method": "One cell of this glass, which learned potentials quenched from the melt and DFT then relaxed. One cell's values scatter about the glass's. Springs kept the hot anions from pairing. So fast a quench leaves more disorder than a real glass has, and the composition may really crystallise or unmix. VASP then calculated the cells in r²SCAN+rVV10 at one k-point, without spin. A cell counts as relaxed if no force is over 0.15 eV/Å. A learned potential proposes how the ions follow a strain or a field, and directions in which it slides are pinned. That can leave one cell's modulus a fifth too high. The moduli are Voigt's averages, an upper bound. Neighbours are counted within 1.32 times the cation's usual distance to its three nearest anions, and their means are over the cations. The mean bond length averages each kind of bond's median. The formation energy is from the elements' crystals and molecules, whose runs had their own cutoff and k-meshes, with no correction. The electrons' responses are plain r²SCAN's. The spectrum is of independent electrons on a finer mesh, with the empty bands raised by HSE06's shift. Tauc's line is fitted where α is 30,000 to 200,000 per cm, and no gap is given where it ends well below the cells' lowest transitions. The index is at 633 nm, from ε∞ in a finite field, with that spectrum's dispersion.", "check_against_measurements": {"summary": "Against measurements on dense films and bulk glasses of oxides and oxynitrides, this method's mean error, and its root-mean-square error in a change, were: density 1% low and 5% (45 cases); Young's modulus 18% low and 21% (29 cases); index 1% high and 3% (34 cases); dielectric constant κ 3% low and 37% (76 cases); Tauc gap 13% low and 23% (31 cases, and 1 with no value). Over amorphous materials of all sorts, they were 1% high and 2% for 50 bond lengths, and 1% high and 13% for 53 coordination numbers. No formation energy or thermal conductivity was compared.", "properties": {"density": {"bar": "met", "least_change_taken_as_resolved": "12%"}, "Young's modulus": {"bar": "missed, with an error in a change of 21% (23% among films), against a bar of 11% and 64% for predicting no change", "least_change_taken_as_resolved": "26%"}, "refractive index": {"bar": "missed, with an error in a change of 4.1% among films, against a bar of 3.5% and 19% for predicting no change", "least_change_taken_as_resolved": "7%"}, "dielectric constant κ": {"bar": "missed, with an error in a change of 37% (45% among films), against a bar of 15% and 90% for predicting no change", "least_change_taken_as_resolved": "57%"}, "Tauc gap": {"bar": "missed, with an error in a change of 23%, against a bar of 9% and 39% for predicting no change", "least_change_taken_as_resolved": "26%"}, "mean bond length": {"bar": "missed, with an error in a change of 2.7% among films, against a bar of 2% and 22% for predicting no change", "least_change_taken_as_resolved": "4%"}, "mean coordination number": {"bar": "missed, with an error in a change of 13% (15% among films), against a bar of 10% and 69% for predicting no change", "least_change_taken_as_resolved": "17%"}}}, "atoms_in_the_cell": {"Hf": 8, "O": 68, "Ta": 20, "Zr": 1}, "density_g_per_cm3": 7.764, "youngs_modulus_gpa": 83.815, "mean_coordination": 5.621, "mean_bond_length_angstrom": 1.999, "formation_energy_ev_per_atom": -3.199, "static_dielectric_constant": 17.126, "refractive_index": 2.079, "tauc_gap_ev": 4.736, "bulk_modulus_gpa": 73.064, "shear_modulus_gpa": 32.02, "electronic_dielectric_constant": 4.157, "hse06_gap_between_levels_at_gamma_ev": 4.89, "failures": [], "structure_from_the_learned_potential": {"cubic_cell_side_angstrom": 11.048, "positions_angstrom": {"Hf": [[2.011, 9.118, 0.892], [0.75, 7.08, 8.717], [9.078, 2.155, 7.314], [5.979, 0.836, 5.67], [9.891, 5.166, 5.902], [3.049, 6.103, 0.396], [4.071, 4.015, 9.262], [1.294, 6.267, 3.252]], "O": [[10.132, 1.392, 0.047], [8.452, 0.75, 5.775], [10.039, 0.475, 8.039], [0.251, 4.832, 4.373], [5.874, 10.308, 6.828], [3.443, 4.061, 0.04], [10.403, 9.179, 6.584], [4.838, 7.586, 6.924], [9.855, 3.107, 5.529], [7.561, 6.806, 7.58], [6.01, 3.501, 9.474], [1.241, 0.004, 4.649], [6.86, 1.954, 7.226], [3.548, 9.779, 1.969], [4.291, 1.614, 9.043], [4.315, 2.713, 3.083], [2.913, 7.974, 10.443], [2.461, 4.917, 2.15], [6.337, 8.631, 2.665], [10.015, 4.721, 9.924], [0.166, 8.226, 0.378], [1.94, 8.951, 5.908], [5.792, 3.854, 1.324], [8.95, 8.03, 2.141], [8.272, 1.969, 9.341], [1.745, 2.606, 4.979], [1.432, 5.667, 9.991], [10.782, 3.036, 7.982], [9.708, 7.331, 9.08], [8.966, 6.418, 4.666], [0.568, 8.077, 3.772], [0.727, 3.402, 0.251], [4.181, 0.143, 4.519], [9.499, 9.669, 4.155], [2.64, 6.257, 4.823], [8.612, 10.819, 1.814], [8.667, 4.433, 7.482], [4.325, 1.963, 6.172], [2.547, 7.282, 7.704], [8.426, 4.849, 1.141], [2.008, 10.666, 10.581], [4.223, 5.969, 9.392], [1.446, 1.795, 9.584], [4.257, 8.559, 4.416], [8.115, 9.431, 7.965], [0.597, 9.084, 8.888], [3.081, 1.655, 0.672], [4.959, 6.434, 0.849], [0.03, 6.016, 7.193], [6.632, 0.351, 10.285], [2.176, 0.588, 7.198], [10.228, 3.449, 2.418], [9.255, 9.954, 10.491], [3.606, 9.803, 8.653], [10.988, 5.985, 1.722], [7.632, 2.098, 1.191], [2.385, 3.855, 8.26], [7.25, 5.91, 10.257], [6.967, 2.059, 3.998], [5.554, 0.465, 2.043], [0.423, 10.422, 1.629], [10.063, 1.285, 3.681], [2.35, 7.353, 1.838], [7.083, 8.194, 5.287], [1.42, 2.207, 2.502], [5.864, 8.363, 9.014], [6.698, 10.616, 4.178], [6.892, 6.095, 2.85]], "Ta": [[4.096, 7.887, 8.852], [10.232, 4.571, 0.897], [8.546, 0.199, 3.981], [6.682, 8.546, 7.15], [6.097, 2.167, 2.377], [9.942, 9.73, 8.384], [2.801, 0.414, 8.973], [5.007, 9.838, 3.142], [8.522, 5.864, 8.881], [0.806, 3.682, 9.301], [6.354, 1.745, 9.033], [0.324, 9.468, 4.995], [3.276, 7.693, 5.754], [2.996, 3.079, 1.836], [9.93, 9.298, 1.135], [0.042, 2.854, 3.985], [2.776, 1.135, 5.479], [7.786, 7.533, 3.629], [8.383, 0.787, 0.099], [6.579, 5.489, 1.041]], "Zr": [[1.008, 1.213, 0.571]]}}, "structure_relaxed_by_dft": {"cubic_cell_side_angstrom": 11.001, "positions_angstrom": {"Hf": [[1.987, 9.029, 0.98], [0.745, 7.089, 8.872], [9.091, 2.162, 7.193], [5.755, 1.246, 5.611], [9.938, 5.187, 5.929], [3.099, 6.015, 0.427], [4.211, 3.92, 9.233], [1.395, 6.206, 3.293]], "O": [[10.011, 1.414, 10.967], [8.698, 0.645, 5.727], [10.246, 0.515, 7.838], [0.255, 4.808, 4.345], [5.623, 0.177, 7.285], [3.599, 3.972, 0.102], [10.178, 9.035, 6.468], [4.848, 7.769, 6.97], [9.674, 3.146, 5.391], [7.769, 6.674, 7.514], [6.052, 3.294, 9.021], [1.068, 10.99, 4.697], [7.006, 2.23, 6.87], [3.555, 9.76, 2.0], [4.205, 1.642, 9.13], [4.34, 2.694, 2.909], [2.813, 7.873, 10.431], [2.511, 4.85, 2.17], [6.404, 8.754, 2.806], [9.968, 4.433, 9.858], [0.204, 8.153, 0.228], [1.768, 8.847, 5.896], [5.975, 3.979, 1.357], [8.894, 7.91, 1.989], [8.215, 1.588, 9.033], [1.477, 2.552, 5.056], [1.388, 5.549, 10.052], [10.858, 3.087, 7.775], [9.674, 7.08, 9.292], [9.027, 6.495, 4.741], [0.542, 8.015, 3.676], [0.832, 3.343, 0.304], [4.0, 0.242, 4.525], [9.249, 9.48, 4.032], [2.691, 6.229, 4.893], [8.522, 10.661, 1.625], [8.71, 4.36, 7.467], [4.067, 2.249, 6.05], [2.583, 7.292, 7.77], [8.572, 5.277, 1.001], [1.855, 10.538, 10.591], [4.196, 5.914, 9.421], [1.341, 1.706, 9.532], [4.2, 8.612, 4.508], [7.977, 9.557, 7.836], [0.538, 9.084, 8.723], [2.966, 1.53, 0.612], [4.998, 6.538, 0.85], [0.076, 6.06, 7.273], [6.499, 0.314, 10.188], [2.27, 0.463, 7.258], [10.037, 3.5, 2.362], [9.228, 9.89, 10.269], [3.715, 9.756, 8.877], [0.118, 5.96, 1.723], [7.603, 2.109, 1.028], [2.477, 3.813, 8.286], [7.081, 5.681, 10.097], [7.032, 2.08, 3.922], [5.639, 0.462, 2.106], [0.336, 10.267, 1.674], [9.87, 1.258, 3.494], [2.443, 7.29, 1.889], [7.053, 8.171, 5.36], [1.331, 2.149, 2.515], [5.971, 8.157, 9.08], [6.509, 10.691, 4.472], [6.948, 6.179, 2.912]], "Ta": [[4.127, 7.843, 8.923], [10.292, 4.601, 0.886], [8.389, 0.176, 4.002], [6.823, 8.215, 7.26], [6.16, 2.211, 2.287], [9.885, 9.799, 8.232], [2.791, 0.384, 9.084], [4.968, 9.874, 3.235], [8.578, 5.593, 8.984], [0.868, 3.585, 9.224], [6.252, 1.426, 8.633], [0.183, 9.371, 4.917], [3.213, 7.704, 5.834], [2.911, 2.991, 1.749], [9.842, 9.186, 1.001], [10.904, 2.818, 3.92], [2.602, 1.139, 5.526], [7.871, 7.621, 3.68], [8.253, 0.703, 10.962], [6.636, 5.64, 1.067]], "Zr": [[0.858, 1.141, 0.595]]}}, "run_times": ["melt and quench on the learned potential PET-MAD-S 1.6 (with VASP's single points, to correct its pressure), 6 runs (97 to 100 atoms): 6,221 to 8,912 s each on 4 vCPUs (AMD EPYC).", "r²SCAN+rVV10 relaxation in VASP, 6 runs (97 to 100 atoms): 401 to 3,791 s each on 16 vCPUs (AMD EPYC, Intel Xeon).", "r²SCAN response to a field in VASP, 4 runs (97 to 100 atoms): 1,507 to 2,448 s each on 16 vCPUs (AMD EPYC, Intel Xeon).", "r²SCAN+rVV10 force constants in VASP, 4 runs (97 to 100 atoms): 565 to 822 s each on 16 vCPUs (AMD EPYC, Intel Xeon).", "r²SCAN+rVV10 elastic constants in VASP, 6 runs (97 to 100 atoms): 974 to 1,823 s each on 16 vCPUs (AMD EPYC, Intel Xeon).", "HSE06 levels in VASP, 4 runs (97 to 100 atoms): 230 to 399 s each on 16 vCPUs (AMD EPYC, Intel Xeon).", "r²SCAN optical spectrum in VASP, 4 runs (97 to 100 atoms): 597 to 923 s each on 16 vCPUs (AMD EPYC, Intel Xeon)."]}